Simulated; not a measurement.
{"formula": "Bi2Se2S", "space_group": "R3m", "property": "point defect", "of": {"defect": "N on S's site"}, "method": {"name": "r²SCAN+rVV10 supercell at one k-point, searched from several starting structures in PBEsol, corrected for its size, and set against HSE06's band edges", "program": "VASP 6.6.1, with our DFT code for the band edges and the permittivity, and pydefect 0.10.1 for the correction", "known_error": "Twenty-four acceptors' levels were 0.26 eV from measured ones on average, and mostly too deep; formation energies were 0.5 eV off for Schottky and Frenkel pairs, nearly all in halides, and a like calculation of neutral oxygen vacancies was 0.8 eV off."}, "notes": ["Charges from +3 to −1 were calculated, in a supercell of 50 atoms whose images lie 10.9 Å apart. There, at one mean-value k-point, away from Γ, VASP relaxed 16 defect structures with PBEsol, and then, with r²SCAN+rVV10, the best at each charge that the defect held. A relaxation stops, often at its first step in the second functional, once it is predicted to gain under 4 meV more in the first or 8 meV in the second, and that gain is counted. One that runs out of steps may have up to 50 meV left. The size correction (after Kumagai and Oba) uses a static permittivity of 13 to 83 by axis.", "N₂ is taken as no richer than at 1000 K and 1 bar, and all else is at 0 K.", "Only the nearest neighbours are listed, so longer bonds may be left out.", "The remaining notes are on the crystal's structure and ground state.", "The ground state's two gaps alone don't show whether spin–orbit coupling has inverted the bands.", "Without spin–orbit coupling, the gap in r²SCAN+rVV10 of a compound of Pb, Bi or Po can be far wider than the real one, as it is in PbTe and Bi₂Te₃.", "With spin–orbit coupling a gap in r²SCAN+rVV10 is usually too narrow, unless the bands are inverted, so it needn't be nearer the real one than the gap without."], "values": {"host_band_gap_eV": 1.11, "stable_charges": [3, -1], "transition_levels": [{"charges": "+3/-1", "above_valence_band_eV": 0.33, "below_conduction_band_eV": 0.78}], "formation_energy_with_fermi_level_at_valence_band_top_eV": {"+3": 2.17, "+2": 2.83, "+1": 3.4, "-1": 3.48}, "formation_energy_with_fermi_level_in_mid_gap_eV": 2.93, "growth_for_these_energies": {"favours_the_defect": "most", "chemical_potentials_from_elements_at_0_K_eV": {"N": -1.03, "S": -0.76}, "in_equilibrium_with": ["the phases into which the crystal would decompose, in its place", "elemental Bi", "N₂ gas at 1000 K and 1 bar", "solid Bi₂S₃ from the Materials Project"]}}, "structure": {"cell": {"a": 4.104, "c": 28.899}, "sites": [["Bi", "3a", 0, 0, 0], ["Bi", "3a", 0, 0, 0.1981], ["Se", "3a", 0, 0, 0.3876], ["Se", "3a", 0, 0, 0.5985], ["S", "3a", 0, 0, 0.8168]], "relaxed_in": "r²SCAN+rVV10", "starting_structure": "a calculated one from the Open Quantum Materials Database"}, "ground_state": {"method": "r²SCAN+rVV10", "program": "our DFT code", "energy_above_hull_meV_per_atom": 23, "magnetic_order": "none"}, "notes_on_the_results": {"notes": ["Aligned by the mean electrostatic potential, HSE06's valence-band top lies 0.19 eV below r²SCAN+rVV10's, and its conduction-band bottom 0.06 eV above r²SCAN+rVV10's, whose gap is 0.87 eV with the supercell's settings. These values leave out spin–orbit coupling, which narrows the ground state's gap by 0.65 eV. Unless it is said below, a deep level stays put while those edges move, so its depth changes by that edge's shift.", "The level (+3/−1) takes more than one electron at once (negative U), and there the charge +2 lies 0.33 eV higher, +1 lies 0.57 eV higher and 0 lies 0.32 eV higher by a hydrogen-like estimate.", "At a charge of −1, it has 3 Bi at 2.24 Å, where S had 3 Bi at 2.75 Å, and lies 0.5 Å off the site. At a charge of +3, it has 1 S at 1.61 Å and 2 Bi at 2.33 to 2.44 Å, where S had 3 Bi at 2.75 Å (of which 1 Bi is now 3.98 Å away), and lies 1.3 Å off the site, and one S atom has moved 1.8 Å towards the defect's site, and one S and one Se have formed a bond of 2.35 Å.", "At a charge of +1 it or the atoms near it can rearrange, but the best such structure that was found misses being stable by 0.57 eV where it comes nearest: it has 1 S at 1.70 Å and 2 Bi at 2.32 Å, where S had 3 Bi at 2.75 Å (of which 1 Bi is now 4.12 Å away), and lies 1.3 Å off the site, and one S atom has moved 1.3 Å towards the defect's site.", "These energies put the crystal 21 meV per atom above its competing phases of other formulas, which is within the functional's error, so it is taken as level with them, which narrows the chemical potentials' range or fixes them.", "The remaining notes are on the crystal's structure and ground state.", "The crystal lies 23 meV per atom above another structure of this formula, one built by analogy with a form of Bi₂Te₂S, in space group R-3m."]}, "run_times": {"this_property": ["Our DFT code, r²SCAN single point, 2 runs (5 atoms): 7 s (100 k-points) and 9 s (338 k-points) on 4 vCPUs (AMD EPYC).", "Our DFT code, r²SCAN single point with band energies, 2 runs (5 atoms, 200 k-points): 10 s (bands at 7 k-points) and 19 s (bands at 104 k-points) on 4 vCPUs (AMD EPYC).", "Our DFT code, HSE06 single point with band energies (5 atoms, 121 k-points, bands at 5 k-points): 90 s on 16 vCPUs (AMD EPYC).", "Our DFT code, r²SCAN single point with band energies (5 atoms, 144 k-points, bands at 4 k-points): 7 s on 4 vCPUs (AMD EPYC).", "Our DFT code, r²SCAN DFPT Γ-point phonons, permittivity and Born charges with their ground state (5 atoms, 200 k-points, 675-point k-mesh for the density and further k-points of its own for the field's response): 69 s on 16 vCPUs (AMD EPYC).", "pydefect, finite-size charge corrections, 18 runs: 2 to 3 s each on 4 vCPUs, summing to 47 s.", "Its runs, timed or not, include those on the perfect crystal, and any on an element, but not those behind its hull of competing phases."]}}